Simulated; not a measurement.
{"step": "SiHCH3* → CH3* + SiH*", "face": "CoSi₂(110)", "about": "Part of a network of reactions for the thermal atomic layer deposition of CoSi2 on itself. The slab was cut from the crystal at rev-vdW-DF2's lattice (a = 5.349 Å), and is 7.6 Å thick, with its lowest 60% of atoms held and Co and Si outermost. In rev-vdW-DF2 its surface energy is 16% above that of the lowest face that was tried, (111), at chemical potentials midway between those of the film's equilibria with its two neighbouring solids. In rev-vdW-DF2's tests of this slab with Cl, CO and an adatom, a finer k-mesh than the energies' moved an energy of adsorption by up to 0.03 eV (1.8%), a wider cell (where the site was the same) by 0.02 eV (1.3%), and more held layers by 0.03 eV (1.8%), where the percentages are of those energies' mean size.", "method": "Plane-wave PAW DFT in our DFT code. rev-vdW-DF2 made the structures and vibrations, from starts that learned potentials proposed, and r²SCAN+rVV10, optB88-vdW and RPBE are single points on those structures. optB88-vdW is close kin to rev-vdW-DF2, so their agreement shows little, and RPBE has no dispersion, so it binds large fragments too weakly. A star marks what is adsorbed. Each fragment is alone in its cell on a clean face, where a film that grows is crowded and rough. Energies are electronic, with no zero-point energy unless they say so. The slab is Co30Si60, with its lowest 54 atoms held, in a cell of 1.21 nm² by 25 Å, with a dipole correction. Its k-mesh is 2×2 shifted for structures and 3×3 shifted for energies, which are extrapolated from a Gaussian smearing of 0.2 eV. Each energy had a search for lower electronic states. rev-vdW-DF2's also tested for a magnet, and the other methods have spin only where it found one. Wavenumbers are with the slab held still, so by the reduced mass the stretch of a bond to one of its atoms is too low, by up to about half where that atom is much the lighter. Reactants and products are each at their lowest found, and apart, from runs that aren't among those timed here. Atoms count as bonded within 1.22 times the sum of their covalent radii plus 0.1 Å, and hollows of different stacking aren't told apart.", "search": "The learned potential PET-MAD began 18 scans and 40 guesses with the bonds half made, and refined the lowest, which it also tried at 24 other places. Another learned potential climbed from 32 copies of the lowest tops. DFT tried 1 of the lowest paths, and a lower one may exist. Moves between sites and conformers are taken to be faster than the step. One calculator jumped between all these structures, which is the likely cause of any warning on its trajectory's energy.", "known_errors": ["Against 15 barriers of small molecules on Ru, Rh, Ir and NiAl, derived from measurements (three are those of functionals that match molecular beams, one of them RPBE), the mean absolute error was 0.41 eV (46% of the mean size) in rev-vdW-DF2, 0.50 (55%) in r²SCAN+rVV10, 0.35 (39%) in optB88-vdW and 0.16 (18%) in RPBE. On average rev-vdW-DF2 put the 7 from the gas 0.56 eV (77%) too low, the 5 splittings on the surface 0.29 eV (31%) too low and the 3 recombinations 0.28 eV (22%) too high. In rev-vdW-DF2, 29 differences between them of over 0.2 eV (0.87 on average) were 58% off, and 86% had the right sign. So rev-vdW-DF2 missed our pass mark (0.2 eV and 25%, with differences under 50% off and 85% right in sign). RPBE met it. Trends between faces are barely tested. No measured case had a halogen, a precursor or a large ligand, or was on Mo or a silicide.", "A random 162 steps were searched again on PET-MAD alone, about three times as hard and from another seed. In rev-vdW-DF2 its top was over 0.1 eV lower (about 14% of a typical barrier) in 24, and that much higher in 11. Only 10 of the lower ones were converged saddles that lead to the products, and those were at most 0.5 eV lower.", "As a test of the program alone, VASP made r²SCAN+rVV10 single points on the same structures for 1099 steps of smaller fragments without spin. Its barriers differed from our DFT code's by a mean 0.004 eV (0.6% of their mean size), and by at most 0.03."], "outcome": "The top is a saddle that was converged on DFT's forces, with a negative curvature along its mode. DFT relaxations from its two sides gave the structures before and after it. Those could stop at 0.05 eV/Å, so either may be a shelf and no true minimum.", "top_above_the_reactants_eV": {"rev-vdW-DF2": 0.91, "r²SCAN+rVV10": 1.03, "optB88-vdW": 0.91, "RPBE": 0.98, "range": "0.12 eV, 13% of their mean size (0.12 eV without RPBE)"}, "reaction_energy_eV": {"rev-vdW-DF2": -0.04, "r²SCAN+rVV10": -0.13, "optB88-vdW": -0.01, "RPBE": 0.02, "range": "0.15 eV, of values near zero (0.12 eV without RPBE)", "signs": "too near zero to tell"}, "rates": {"about": "By transition-state theory, at kT/h over the highest in free energy of the top and the two sides, with no tunnelling, diffusion or count of equivalent paths. Where two fragments meet, a constant is per site, and is to be multiplied by both coverages. The adsorbate's atoms vibrate harmonically on a rigid slab, with imaginary modes and those under 50 cm⁻¹ raised to that, which understates the entropy of what is loosely bound.", "°C": [200, 300, 400], "forward": {"rev-vdW-DF2_zero_point_change_to_the_top_eV": -0.02, "rev-vdW-DF2_prefactor_over_the_top_at_300_°C_per_s": "2.5e+12", "log10_rate_constant_per_s": {"rev-vdW-DF2": [2.8, 4.5, 5.7], "r²SCAN+rVV10": [1.6, 3.5, 4.9], "optB88-vdW": [2.8, 4.5, 5.7], "RPBE": [2.0, 3.9, 5.2], "range": [1.2, 1.0, 0.8], "range_without_RPBE": [1.2, 1.0, 0.8]}}, "backward": {"rev-vdW-DF2_zero_point_change_to_the_top_eV": -0.01, "rev-vdW-DF2_prefactor_over_the_top_at_300_°C_per_s": "3.8e+12", "log10_rate_constant_per_s": {"rev-vdW-DF2": [2.5, 4.3, 5.5], "r²SCAN+rVV10": [0.4, 2.5, 4.0], "optB88-vdW": [2.8, 4.5, 5.7], "RPBE": [2.4, 4.2, 5.4], "range": [2.4, 2.0, 1.7], "range_without_RPBE": [2.4, 2.0, 1.7]}}}, "in_rev-vdW-DF2": {"apart": {"SiHCH3*": "Si to 1 Co and 2 Si; H to 1 Co", "CH3*": "C to 1 Si", "SiH*": "Si to 2 Co and 4 Si"}, "along_the_path": {"before": {"eV_against_the_top_on_the_structures_mesh": -0.79, "parting_C1–Si5_Å": 1.88, "bonded": "Si to 1 Co and 2 Si"}, "top": {"eV_against_the_top_on_the_structures_mesh": 0.0, "parting_C1–Si5_Å": 2.41, "bonded": "C to 1 Co; Si to 1 Co and 2 Si"}, "after": {"eV_against_the_top_on_the_structures_mesh": -0.28, "parting_C1–Si5_Å": 3.23, "bonded": "C to 1 Co; Si to 2 Co and 4 Si"}}, "at_the_top": {"bonds_to_the_slab_Å": {"C1–Co(s)": [2.13], "Si5–Co(s)": [2.27], "Si5–Si(s)": [2.46, 2.46]}, "own_bonds_Å": {"C1–H2": 1.1, "C1–H3": 1.1, "C1–H4": 1.1, "C1–Si5": 2.41, "Si5–H6": 1.49}, "bader_charge_e": -0.02, "bader_charges_e": {"C1": -0.34, "H2": 0.01, "H3": 0.03, "H4": 0.01, "Si5": 0.88, "H6": -0.6}, "work_function_eV": {"clean": 5.09, "with_it": 4.83}, "d_band_centre_of_the_bonded_atoms_when_clean_eV": -1.17, "largest_move_of_a_slab_atom_Å": 0.22, "wavenumbers_cm-1": "195i 124 132 208 235 309 376 494 604 708 747 1167 1387 1415 2134 2927 3010 3013", "structure_Å": "C1 0.00 0.00 2.34; H2 0.00 -0.95 2.89; H3 1.04 0.36 2.32; H4 -0.58 0.75 2.90; Si5 -2.07 -0.71 1.35; H6 -2.50 -0.86 2.77; Co(s) -0.21 -0.07 0.22; Si(s) -2.15 1.34 -0.01; Si(s) -0.87 -2.38 0.01"}}, "run_times": ["a search for a fragment's poses with the learned potential PET-MAD (96 atoms): 315 s on 16 vCPUs (AMD EPYC).", "a search for a step's saddles with the learned potential PET-MAD (96 atoms): 1,480 s on 16 vCPUs (AMD EPYC).", "rev-vdW-DF2 search for a saddle and its ends in our DFT code, with the learned potential PET-MAD choosing the steps (96 atoms): 983 s on 16 vCPUs (AMD EPYC).", "rev-vdW-DF2 relaxation of a slab in our DFT code (90 atoms): 25 s on 16 vCPUs (AMD EPYC).", "rev-vdW-DF2 single point on a slab in our DFT code, with a search for lower electronic states, 3 runs (90 to 96 atoms): 59 to 470 s each on 16 vCPUs (AMD EPYC, Intel Xeon).", "r²SCAN+rVV10 single point on a slab in our DFT code, with a search for lower electronic states, 2 runs (90 to 96 atoms): 132 to 197 s each on 16 vCPUs (AMD EPYC, Intel Xeon).", "optB88-vdW single point on a slab in our DFT code, with a search for lower electronic states, 2 runs (90 to 96 atoms): 64 to 154 s each on 16 vCPUs (AMD EPYC, Intel Xeon).", "RPBE single point on a slab in our DFT code, with a search for lower electronic states, 2 runs (90 to 96 atoms): 38 to 60 s each on 16 vCPUs (AMD EPYC).", "searches for saddles and their ends with a learned potential, and not DFT (96 atoms): 21 s on one shared H100.", "rev-vdW-DF2 force constants of an adsorbate by finite differences in our DFT code (96 atoms): 665 s on 16 vCPUs (AMD EPYC)."]}